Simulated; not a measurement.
{"property": "capture of carriers at a defect's level", "host": "wurtzite AlN", "formula": "AlN", "space_group": "P6_3mc", "defect": "P on a site of Al", "symbol": "P_Al", "level": "(+1/0)", "method": "Every value is calculated by DFT, and not measured, in our plane-wave PAW DFT code. Each is under its method's name: the screened hybrid HSE06; DD-r²SCAN, which is r²SCAN with a share of 1/ε∞ = 0.236 of unscreened exact exchange; the middle-range hybrid HISS; or plain r²SCAN, whose gap is too narrow. The cell has 160 sites, on r²SCAN's lattice, with one mean-value k-point and smooth cutoffs centred on 480 eV (HSE06 and HISS) and 510 eV (DD-r²SCAN and r²SCAN). Each charge's start came from a search of many sites, shapes and spins in r²SCAN and HSE06. HSE06 relaxed those starts. To find two states that a downhill path joins, one charge's structure is then given the other charge and relaxed. Each method relaxed both states at those spins, and followed each along the line through the minima, with closed shells kept unpolarised. Lower electronic states were searched for at both minima's structures, and not at the other points. The points take a looser SCF tolerance than the default, which moved a test's energy by under 0.2 meV. Where the carrier leaves its orbital on the defect, the difference of the two curves is extended as a straight line. Levels have Kumagai and Oba's correction (Phys. Rev. B 89, 195205), and count from that method's own band edges. The ions beyond the cell are added, as a second vibration that a point charge displaces, to the relaxation energies, Huang–Rhys factors, light, barriers and cross-sections. Cross-sections follow Alkauskas, Yan and Van de Walle (Phys. Rev. B 90, 075202), on each method's anharmonic curves. All take HSE06's electron–phonon coupling with the bands within 26 meV of the edge, uncorrected for the cell's charge, and a point charge's Sommerfeld factor at HSE06's harmonic mean mass. That analysis is by our own code. There is no spin–orbit coupling, dispersion term, vibrational entropy or narrowing of the gap by vibrations.", "lab_check": {"result": "This kind missed most of the marks that were set before it was compared with measurements. Only its levels passed. The figures are HSE06's, mostly for Si, Ge and GaN, and no gate oxide or silicon nitride was checked.", "levels": "Passed in HSE06 and DD-r²SCAN, and missed in the other two. 55 of 57 were found, and missed by 0.13 eV on average (10% of the gap), and by up to 0.67. DD-r²SCAN's missed by 0.13, HISS's by 0.18 and r²SCAN's by 0.28. Differences within a host missed by 0.14 eV, which is 90% of their mean size, though those over 0.2 eV had the right sign in 93% of pairs. The only three in oxides (Ga₂O₃ and ZnO) were all about 0.4 eV too shallow (34 to 71% of their depth). HSE06's gaps of GaN and AlN are 8% too narrow, and the other hybrids' 5 to 16% too wide. Oxides' gaps may be further off.", "relaxation_energies": "Missed. 20 were too large by 0.17 eV on average (53% of the measured mean), as an offset and not a factor, and the other hybrids' were larger still. In GaN about 0.07 eV of that comes from how the measured ones are defined. Changes within a host were good to 28%, and those over 0.1 eV had the right sign in 96% of pairs. Ten phonon energies were 37% too low, largely as they leave out the ions beyond the cell.", "light": "Missed. All 16 energies were too low, by 0.45 eV on average (17%; DD-r²SCAN's missed by 12% and HISS's by 11%) and by up to 1.3 in ZnO, though changes over 0.2 eV within a host all had the right sign. Ten widths in GaN were within 11% on average, but their order was unreliable.", "cross_sections": "Missed badly. 30 of 44 got a value. The 16 that release under three times their relaxation energy were off by a median factor of 10, and by up to 10⁵. The other 14 were off by a median factor of about 6,000, and by up to 10¹⁰ or more, nearly all too low, as were all 7 at attractive centres.", "barriers": "Missed. The cross-sections' own had a value for only 11, which missed by 0.02 eV on average, or as much as their size. Of the 16 classical barriers on the curves, 8 were under 0.1 eV, and the rest were 0.12 to 2.3 eV. So a high barrier or a small cross-section here doesn't show that the real capture is slow."}, "known_error": "A random sample, of 69 levels of 25 defects, was repeated in HSE06 in a cell about twice as large, at one k-point. In gaps over 2 eV the levels moved by 0.3% of the gap on average, the relaxation energies by 1.5% of their mean and the barriers by 5% of theirs. In narrower gaps those were 1.3%, 7% and 27%, the last mostly in a few cases. Cross-sections typically moved under twofold, but at worst by over 10⁵ (in Ge). By the later, fuller set of those repeats, about one in nine distances between the minima, and one in seven Huang–Rhys factors, moved by 10% or more. Searching 26 crossings in all coordinates changed their barriers by about 20% of their mean, and lowered 5 by over 0.1 eV. In a small cell, VASP's HSE06 repeated 172 sums of the two relaxation energies to 0.3% of their mean in the wider gaps, and to 0.5% in the narrower. In one more it ended in another electronic state, and was 55% higher. A barrier that rests on an extended curve is rough. Searching 47 defects again, with three times the random moves, found a state that was over 0.1 eV lower at 5 of their 154 stable charges (3%), all in oxides.", "definitions": "Q is the mass-weighted distance along the straight line from the higher charge's minimum (x = 0) to the lower's (x = 1). A charge's relaxation energy is its energy at the other's structure above its own minimum. Its phonon energy is from the cell's curvature along Q about that minimum, and its Huang–Rhys factor counts the phonons in its relaxation. A barrier on the curves is the least classical energy at which the two states meet, with the carrier at its band's edge. Tunnelling or a crossing off the line can make a real activation energy far lower, and a repulsive centre's field adds to it. Marcus's is (released − λ)²/4λ, for the mean relaxation energy λ, where the two are within twofold. A capture is inverted if it releases more than the final charge's relaxation energy. Light's energies are vertical ones, between the level and that band's edge. They're given where they lie in the gap and both charges keep the carrier on the defect, and don't show that it glows. A width is at half height, for a Gaussian. It takes one vibration along the line for all those in the cell, and so is narrower than they would give wherever soft and stiff ones both take part. A cross-section is for direct capture by many phonons alone, into one final structure, and is the coefficient over √(3kT/m), with the density-of-states mass. It leaves out capture through excited or hydrogen-like states, other vibrations, Auger capture and light, so a real one can be far larger. The carrier is taken to be in its band, though many oxides trap holes by themselves. A host's atom between the sites, with an empty site beside it, has sometimes just swung aside by about 1 Å, with its bonds whole. A small v is a vacancy.", "notes_with_values_in_HSE06_unless_they_name_another_method": ["Some of these results are doubtful; see the notes after them."], "band_gap_eV": {"HSE06": 5.59, "DD-r²SCAN": 6.65, "HISS": 6.62, "r²SCAN": 4.91}, "level_above_valence_band_eV": {"HSE06": 3.16, "DD-r²SCAN": 3.74, "HISS": 3.64, "r²SCAN": 2.69}, "distance_between_the_minima_u½Å": {"HSE06": 2.6, "DD-r²SCAN": 2.58, "HISS": 2.57, "r²SCAN": 2.57}, "longest_move_of_an_atom_Å": {"HSE06": 0.52, "DD-r²SCAN": 0.52, "HISS": 0.52, "r²SCAN": 0.52}, "part_of_each_relaxation_energy_from_ions_beyond_the_cell_eV": 0.2, "states": [{"charge": 1, "net_spin_μB": 1, "structure_in_HSE06": "One P lies on a 4-fold site of Al, with 3 N at 1.72 to 1.73 Å.", "relaxation_energy_eV": {"HSE06": 1.43, "DD-r²SCAN": 1.5, "HISS": 1.54, "r²SCAN": 1.37}, "phonon_energy_meV": {"HSE06": 41, "DD-r²SCAN": 43, "HISS": 44, "r²SCAN": 41}, "Huang_Rhys_factor": {"HSE06": 32.0, "DD-r²SCAN": 32.0, "HISS": 32.0, "r²SCAN": 30.0}}, {"charge": 0, "net_spin_μB": 0, "structure_in_HSE06": "One P lies on a 4-fold site of Al, with 3 N at 1.77 Å. Of the host's other atoms, these have drawn together: N–Al from 3.08 to 2.01 Å.", "relaxation_energy_eV": {"HSE06": 1.75, "DD-r²SCAN": 1.84, "HISS": 1.89, "r²SCAN": 1.68}, "phonon_energy_meV": {"HSE06": 58, "DD-r²SCAN": 60, "HISS": 61, "r²SCAN": 58}, "Huang_Rhys_factor": {"HSE06": 28.0, "DD-r²SCAN": 29.0, "HISS": 30.0, "r²SCAN": 27.0}}], "electron_capture": {"reaction": "P_Al(+1) + e⁻ → P_Al(0)", "centre": "attractive", "energy_released_eV": {"HSE06": 2.43, "DD-r²SCAN": 2.91, "HISS": 2.98, "r²SCAN": 2.21}, "barrier_on_the_curves_eV": {"HSE06": 0.09, "r²SCAN": 0.06}, "Marcus's_barrier_eV": {"HSE06": 0.11, "DD-r²SCAN": 0.23, "HISS": 0.23, "r²SCAN": 0.08}, "emitted_light_eV": {"HSE06": 0.68, "DD-r²SCAN": 1.07, "HISS": 1.09, "r²SCAN": 0.53}, "its_width_at_0_K_eV": {"DD-r²SCAN": 0.68, "HISS": 0.7}, "absorbed_light_that_frees_the_carrier_eV": {"HSE06": 3.86, "DD-r²SCAN": 4.41, "HISS": 4.52, "r²SCAN": 3.58}, "direct_multiphonon_cross_section_at_300_K_cm²": {"HSE06": 5.5e-14, "DD-r²SCAN": 3.7e-15, "HISS": 4e-15, "r²SCAN": 1.2e-13}, "its_range_among_the_hybrids_in_decades": 1.2, "in_HSE06": {"coupling_eV_per_u½Å": 0.078, "coupling_taken_at": "P_Al(0)", "Sommerfeld_factor_at_300_K": 11.0, "coefficient_at_300_K_cm³_per_s": 1.2e-06, "cross_section_cm²": {"150 K": 7.1e-14, "450 K": 5.4e-14}, "its_activation_energy_near_300_K_eV": 0.0}}, "hole_capture": {"reaction": "P_Al(0) + h⁺ → P_Al(+1)", "centre": "neutral", "energy_released_eV": {"HSE06": 3.16, "DD-r²SCAN": 3.74, "HISS": 3.64, "r²SCAN": 2.69}, "Marcus's_barrier_eV": {"HSE06": 0.39, "DD-r²SCAN": 0.64, "HISS": 0.54, "r²SCAN": 0.22}, "emitted_light_eV": {"HSE06": 1.73, "DD-r²SCAN": 2.24, "HISS": 2.1, "r²SCAN": 1.32}, "its_width_at_0_K_eV": {"HSE06": 0.58, "DD-r²SCAN": 0.59, "HISS": 0.6, "r²SCAN": 0.56}, "absorbed_light_that_frees_the_carrier_eV": {"HSE06": 4.91, "DD-r²SCAN": 5.58, "HISS": 5.53, "r²SCAN": 4.38}, "doubts_on_the_cross_section": "With the coupling at P_Al(0) instead, HSE06 gives 2.2e-21 cm².", "direct_multiphonon_cross_section_at_300_K_cm²": {"HSE06": 3.7e-20, "DD-r²SCAN": 2.2e-23, "HISS": 3.2e-22, "r²SCAN": 7e-18}, "its_range_among_the_hybrids_in_decades": 3.2, "in_HSE06": {"coupling_eV_per_u½Å": 0.096, "coupling_taken_at": "P_Al(+1)", "Sommerfeld_factor_at_300_K": 1.0, "coefficient_at_300_K_cm³_per_s": 3.4e-13, "cross_section_cm²": {"150 K": 2.7e-20, "450 K": 8.7e-20}, "its_activation_energy_near_300_K_eV": 0.04}}, "agreement_between_methods": {"the_level_lies": {"in the gap's upper half": "HSE06, DD-r²SCAN, HISS and r²SCAN"}, "the_lower_barrier_on_the_curves_is": {"the electron's": "HSE06, DD-r²SCAN, HISS and r²SCAN"}, "the_electron's_capture_is": {"inverted": "HSE06, DD-r²SCAN, HISS and r²SCAN"}, "the_hole's_capture_is": {"inverted": "HSE06, DD-r²SCAN, HISS and r²SCAN"}, "range_of_λ_among_the_hybrids_as_percent_of_its_mean": 8}, "atoms_in_HSE06": {"orbital_that_takes_the_carrier": "By Löwdin's projections at x = 0.4 and one k-point, which can make like atoms differ, it has 36% on P1 (mostly p) and 32% on N4 (mostly p), and 3% on the half of the atoms that is furthest from the defect.", "bonds_and_near_distances_that_change_most_Å_from_+1_to_0": ["N4–Al1 2.722 → 2.005", "P1–N4 2.33 → 2.81", "Al1–N6 1.923 → 2.065", "N3–P1 1.725 → 1.771", "N2–P1 1.725 → 1.770", "N5–Al1 1.897 → 1.942", "N1–P1 1.723 → 1.768"], "columns": "atom | place at x = 0, in Å from the defect's middle | move to x = 1, in Å | moments at x = 0 and 1, in μB | Bader charges likewise", "nearest_atoms": ["P1 | 0.00 0.00 0.00 | 0.00 0.00 0.04 | 0.32 0.00 | 2.42 1.96", "N1 | 0.00 1.64 -0.55 | 0.00 0.02 -0.04 | 0.05 0.00 | -2.33 -2.33", "N2 | -1.42 -0.82 -0.55 | -0.01 -0.01 -0.04 | 0.05 0.00 | -2.33 -2.33", "N3 | 1.42 -0.82 -0.55 | 0.01 -0.01 -0.04 | 0.06 0.00 | -2.33 -2.33", "N4 | 0.00 0.00 2.33 | 0.00 0.00 0.52 | 0.32 0.00 | -2.15 -2.46", "N5 | 0.00 1.83 4.55 | 0.00 0.10 0.07 | 0.01 0.00 | -2.48 -2.48", "Al1 | 0.00 0.00 5.05 | 0.00 0.00 -0.19 | 0.01 0.00 | 2.49 2.50", "N6 | 0.00 0.00 6.98 | 0.00 0.00 -0.05 | 0.00 0.00 | -2.48 -2.46"]}, "curves_in_HSE06": {"columns": "x | Q in u½Å | the cell's energy in eV above its own minimum, of P_Al(+1) | of P_Al(0). Brackets mark a point that the curve leaves out, as one charge's electrons are changing their state there or before it, and a dash one that wasn't obtained.", "points": ["-1.64 | -4.27 | 2.552 | –", "-1.07 | -2.78 | 0.911 | –", "-0.65 | -1.68 | 0.572 | (3.308)", "-0.33 | -0.85 | 0.153 | 2.479", "0.00 | 0.00 | 0.000 | 1.549", "0.20 | 0.52 | 0.053 | 1.054", "0.40 | 1.04 | 0.205 | 0.640", "0.60 | 1.56 | 0.446 | 0.314", "0.80 | 2.08 | 0.779 | 0.089", "1.00 | 2.60 | 1.231 | 0.000", "1.26 | 3.27 | 2.118 | 0.229", "1.40 | 3.65 | 2.872 | 0.653", "1.55 | 4.03 | 3.981 | 1.468", "1.68 | 4.37 | (5.391) | 2.680"]}, "host_crystal": {"primitive_cell_Å": ["3.1071 0.0000 0.0000", "-1.5536 2.6908 0.0000", "0.0000 0.0000 4.9789"], "supercell_matrix": [[-4, 0, 0], [1, -2, 2], [2, 5, 0]], "nearest_image_Å": 12.4, "means_over_directions_in_r²SCAN": {"optical_permittivity": 4.24, "static_permittivity": 8.23, "mean_longitudinal_optical_phonon_meV": 113}, "masses_of_one_band_and_valley_in_HSE06": {"electron": {"density_of_states": 0.3, "harmonic_mean": 0.3}, "hole": {"density_of_states": 1.6, "harmonic_mean": 0.64}}}, "notes_on_the_results": {"notes_with_values_in_HSE06_unless_they_name_another_method": ["This P_Al(+1) lies 0.11 eV above the lowest that was found at that charge, and so is metastable. The level between the two charges' lowest states is at 3.27 eV from the valence band's edge.", "P_Al(+1) is never the lowest charge (a negative U), by at least 0.73 eV: +2 and 0 are equal at 4.01 eV from the valence band's edge."]}, "run_times": ["HSE06 relaxation and search for lower electronic states in our DFT code, 4 runs (160 atoms): 19 to 23 s each on one H100.", "HSE06 in our DFT code: both charges' relaxations, the points of both curves, and the searches for lower electronic states (160 atoms): 110 s on one H100.", "HSE06 relaxation of the perfect supercell, and band edges in the primitive cell, in our DFT code (160 atoms): 16 s on one H200.", "HSE06 electron–phonon couplings with the band edges in our DFT code (160 atoms): 92 s on one H100.", "DD-r²SCAN in our DFT code: both charges' relaxations, the points of both curves, and the searches for lower electronic states (160 atoms): 147 s on one H100.", "DD-r²SCAN relaxation of the perfect supercell, and band edges in the primitive cell, in our DFT code (160 atoms): 17 s on one H200.", "HISS in our DFT code: both charges' relaxations, the points of both curves, and the searches for lower electronic states (160 atoms): 185 s on one H100.", "HISS relaxation of the perfect supercell, and band edges in the primitive cell, in our DFT code (160 atoms): 34 s on one H200.", "r²SCAN in our DFT code: both charges' relaxations, the points of both curves, and the searches for lower electronic states (160 atoms): 470 s on 32 vCPUs (AMD EPYC 9755).", "r²SCAN relaxation of the perfect supercell, and band edges in the primitive cell, in our DFT code (160 atoms): 12 s on one H200."]}